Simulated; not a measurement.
{"formula": "La3In4Ge", "space_group": "I4/mcm", "property": "plasma frequency and Fermi velocity", "method": {"name": "r²SCAN", "program": "The DFT code and BoltzTraP2 26.3.1", "known_error": "In our tests on 28 metals, its plasma frequencies missed the measured ones by 13% in the median and were mostly too high, most of all in the magnets Fe and FeSn, at 1.7 and 2.6 times the measured."}, "notes": ["BoltzTraP2 interpolated the bands from 726 irreducible k-points. The sums over the Fermi surface are at 300 K, without spin–orbit coupling. The plasma frequency is Drude's, unscreened. All electrons are taken to have one mean free path λ, which isn't calculated. Correlations that make electrons heavier are left out."], "structure": {"cell": {"a": 8.683, "c": 12.168}, "sites": [["La", "4a", 0, 0, 0.25], ["La", "8h", 0.166, 0.666, 0], ["In", "16l", 0.1423, 0.6423, 0.3149], ["Ge", "4c", 0, 0, 0]], "relaxed_in": "r²SCAN", "starting_structure": "a calculated one from the Materials Project"}, "values": {"plasma_frequency_eV": 2.22, "rms_fermi_velocity_1e5_m_per_s": 2.7, "resistivity_times_mean_free_path_1e-16_ohm_m2": 30.8, "lowest_plasma_frequency_eV": 2.21, "highest_plasma_frequency_eV": 2.24, "resistivity_times_mean_free_path_along_best_axis_1e-16_ohm_m2": 29.4, "resistivity_times_mean_free_path_along_worst_axis_1e-16_ohm_m2": 31.5}, "ground_state": {"method": "r²SCAN", "program": "dft", "energy_above_hull_meV_per_atom": 10, "magnetic_order": "none"}, "notes_on_the_results": {"notes": ["The plasma frequency is 2.21 eV in the ab plane and 2.24 along c, with a root mean square of 2.22.", "The resistivity times λ is 31.5 × 10⁻¹⁶ Ω m² in the ab plane and 29.4 along c, with a harmonic mean of 30.8."]}, "run_times": {"this_property": ["r²SCAN single point with band energies, 9 runs (16 atoms, 5×5×5 k-mesh): from 16 s (bands at 59 k-points) to 98 s (bands at 726 k-points) on 16 vCPUs (AMD EPYC), summing to 6.9 min.", "BoltzTraP2, band interpolation and Boltzmann transport, 5 runs (16 atoms, 7 bands): from 3 s (27 irreducible k-points) to 8 s (726 irreducible k-points) on 4 vCPUs (AMD EPYC), summing to 20 s.", "Together these used 1.9 vCPU-hours."]}}